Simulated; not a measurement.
{"formula": "SrAg2AlS4", "space_group": "I222", "property": "Bader charges", "method": {"name": "r²SCAN, with Bader's analysis of the density", "program": "our DFT code", "known_error": "In our tests on over 100 crystals, our DFT code's and VASP's mean charges of an element differed by 0.01 e in the median, and by about 0.3 e at most, in perchlorates, where our DFT code's match a calculation with all the electrons."}, "notes": ["A Bader charge is not an oxidation state: in a salt it's usually smaller, and in an alloy it also counts how the atoms share the space.", "Our own script averages the atoms' charges, and gives any maximum of the density on a bond between two like atoms of a non-metal or metalloid to those atoms.", "Electrons between the atoms, as in an electride, count as an atom's unless the density has a maximum there."], "values": {"mean_charges_e": {"Ag": 0.45, "Sr": 1.58, "Al": 2.34, "S": -1.21}, "mean_basin_volumes_Å3": {"Ag": 19.8, "Sr": 18.8, "Al": 5.0, "S": 27.5}}, "structure": {"cell": {"a": 6.728, "b": 6.819, "c": 7.565}, "sites": [["Ag", "4i", 0, 0, 0.2944], ["Sr", "2b", 0.5, 0, 0], ["Al", "2d", 0, 0.5, 0], ["S", "8k", 0.1947, 0.3045, 0.1666]], "relaxed_in": "r²SCAN", "starting_structure": "a calculated one from the Alexandria database"}, "ground_state": {"method": "r²SCAN", "program": "our DFT code", "energy_above_hull_meV_per_atom": 17, "magnetic_order": "none"}, "run_times": {"this_property": ["Our DFT code, r²SCAN single point with Bader charges (8 atoms, 8×8×8 k-mesh): 30 s on 4 vCPUs (AMD EPYC)."]}}